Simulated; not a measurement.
{"material": "amorphous SiO₂/largely crystalline HfO₂ with an oxide layer of 50% Mg and 50% Sr", "family": "dipole layers between amorphous silica and largely crystalline hafnia", "design": {"dopant": "Mg", "codopant": "Sr", "share": 50}, "added_cations_1e14_per_cm2": {"Mg": 3.63, "Sr": 3.63}, "method": "Learned potentials made this structure. NEP89 quenched the two films, and PET-MAD relaxed them, and then, with every mass set to 25 u, melted the middle of the stack at 5000 K, held it at 3200 K for 4.5 ps, cooled it to 1400 K in 9 ps and then to 100 K, and relaxed it. r²SCAN at 500 eV (PAW, Γ point, dipole correction) then relaxed it for up to 12 steps, towards 0.12 eV/Å. Atoms tagged 0 stayed where the potentials put them, and those tagged 2 moved as one body. The undoped stacks' and crystalline oxides' values were calculated beforehand in the DFT code, with the same PAW files. A threshold shift is the vacuum step of a blank, which is the same stack with a layer of HfO₂, less this stack's.", "check_against_measurements": "This method missed its check: for six elements, differences between mean shifts were 0.32 V off, where 0.25 was allowed and predicting no change gives 0.44. That supports a large change's direction, and not its size. The other quantities are unchecked. Measured with Sr alone, in other stacks: the most negative of five caps of unknown dose (Kirsch et al., Applied Physics Letters, 2008), whose shifts were 0.25 to 0.6 V in size (Sivasubramani et al., VLSI Symposium 2007).", "limits": "There is no silicon channel, gate metal or fixed charge, and the layer was put at the interface by hand. The potentials have no explicit long-range electrostatics. PET-MAD's energies favour large dipoles more than r²SCAN's do, so it probably exaggerates differences between layers. The slab's free faces can set its gap. The melt's height is fixed by an assumed volume for each oxide, which the added thickness mostly repeats.", "note": "This is one small glass. Its step scatters from glass to glass by 0.6 to 1.2 V, depending on the layer, so only the mean of many is a prediction. A state's shares are as the DFT code divides it among the atoms, and another division would give other shares.", "zero_of_the_shifts": "The blank only adds HfO₂ to HfO₂, which should shift nothing, yet its vacuum step lies 0.26 ± 0.05 V from that of the stack with no layer, for an unknown cause. So the zero of these shifts is unsure by about that much, and those from the blank were mostly more negative than the measured ones.", "threshold_shift_of_all_cells_V": {"mean": -0.717, "standard_error": 0.08, "cells": 128, "mean_from_the_stack_with_no_layer": -0.452}, "r2SCAN": {"vacuum_step_hafnia_less_silica_eV": 0.076, "slab_gap_eV": 3.785, "highest_filled_state_shares": {"O": 0.95, "Si": 0.0, "Hf": 0.03, "Sr": 0.01, "Mg": 0.01}, "lowest_empty_state_shares": {"O": 0.71, "Si": 0.21, "Hf": 0.01, "Sr": 0.06, "Mg": 0.01}, "threshold_shift_V": -1.736, "largest_force_left_eV_per_angstrom": 0.018, "dopants": {"Mg": {"effective_coordination_number": 4.47, "oxygen_bond_angstrom": 2.004, "share_of_its_oxygens_on_Si": 0.35, "share_of_its_oxygens_on_Hf": 0.65}, "Sr": {"effective_coordination_number": 5.4, "oxygen_bond_angstrom": 2.553, "share_of_its_oxygens_on_Si": 0.45, "share_of_its_oxygens_on_Hf": 0.59}}, "Si_O_Si_bridges": 44, "oxygens_on_one_Si": 8, "O_O_bonds": 0}, "structure_from_the_learned_potentials": {"cell_angstrom": [10.5, 10.5, 29.0], "elements": "O O O O O O Si O O O O Si O Si O O O O O O Si Si O O O Si O O Si Si O O Si O O O Si Si O O O Si O Si O Si O O O O O Si Si Si O O Si Si O Si O Si O Si O O O Si O O O Si O Hf Hf O O Hf O Hf Hf O O Hf O O Hf O O O O O Hf Hf Hf O O O O O O Hf O Hf O O O Hf O Hf O Hf Hf Hf O O Hf O O O O O O Hf O O O O O O O O Hf O O O Hf Hf O O Hf Hf O O O O Sr O Sr O O O Mg O Mg Sr Mg Sr Mg O", "tags": "0111001010010010101010111001010000101100101101000110011100100100110111011222112211222222211111112221222212221112211111212111122211211221212221111111111111111111", "positions_angstrom": [[5.513, 0.102, 5.764], [9.604, 0.737, 10.104], [10.406, 6.478, 12.384], [6.244, 7.06, 10.508], [1.048, 9.253, 6.528], [4.401, 6.578, 8.653], [4.319, 3.593, 9.926], [0.268, 1.223, 5.723], [4.784, 2.392, 10.866], [9.171, 1.807, 7.709], [7.974, 6.078, 5.595], [6.896, 1.473, 14.362], [6.774, 4.021, 6.573], [9.333, 6.546, 8.337], [8.158, 10.421, 12.091], [2.059, 8.61, 8.842], [9.836, 8.739, 11.085], [5.366, 3.629, 8.655], [9.306, 6.49, 9.953], [2.837, 3.448, 9.215], [5.112, 7.679, 9.561], [8.251, 4.642, 6.374], [4.35, 4.929, 10.883], [8.083, 2.245, 13.453], [5.947, 0.965, 12.913], [6.03, 10.327, 8.778], [4.247, 4.987, 6.61], [6.363, 0.14, 10.351], [10.263, 1.562, 8.862], [2.488, 8.607, 10.412], [8.074, 7.434, 7.782], [4.642, 2.486, 6.356], [9.298, 1.867, 6.089], [9.106, 3.44, 5.652], [0.177, 0.358, 12.543], [2.879, 0.58, 6.263], [6.557, 10.274, 11.967], [1.465, 6.029, 12.037], [4.71, 0.629, 8.238], [7.489, 8.835, 5.668], [7.432, 0.123, 14.962], [4.408, 0.924, 6.648], [1.945, 7.276, 11.119], [1.734, 0.775, 12.1], [7.22, 0.104, 7.725], [5.106, 4.834, 12.373], [5.75, 8.758, 8.541], [9.016, 5.047, 7.763], [2.831, 7.26, 6.707], [1.655, 2.055, 11.115], [2.125, 9.978, 11.18], [1.318, 0.357, 6.644], [1.547, 7.996, 7.434], [1.53, 3.373, 10.203], [4.145, 3.945, 13.343], [1.379, 4.702, 11.089], [7.268, 7.373, 6.349], [4.265, 6.544, 7.031], [7.998, 7.182, 12.293], [5.257, 3.793, 7.042], [1.049, 0.831, 8.181], [6.395, 7.308, 12.108], [5.643, 7.14, 6.388], [7.098, 10.354, 6.113], [2.666, 1.233, 13.293], [4.095, 8.515, 10.482], [0.276, 7.023, 7.717], [9.615, 10.29, 11.444], [6.603, 4.329, 12.186], [0.156, 3.06, 9.375], [8.124, 0.929, 5.451], [9.347, 7.21, 11.409], [2.157, 1.776, 19.229], [0.482, 1.812, 23.118], [0.483, 7.067, 23.116], [5.735, 2.965, 23.54], [0.53, 7.473, 18.778], [8.97, 3.655, 14.541], [9.236, 8.216, 23.541], [9.234, 9.652, 22.012], [0.555, 0.65, 19.436], [7.625, 9.821, 17.931], [2.228, 8.214, 23.542], [7.482, 7.068, 23.121], [7.482, 0.563, 21.532], [3.982, 0.562, 21.53], [2.233, 4.401, 22.02], [5.733, 8.216, 23.549], [9.233, 5.774, 23.49], [5.746, 4.544, 19.995], [9.304, 9.825, 19.916], [4.337, 4.556, 17.744], [5.941, 8.552, 18.144], [2.162, 8.494, 17.81], [7.648, 0.705, 19.392], [9.199, 8.064, 16.288], [7.486, 3.289, 21.725], [3.983, 5.814, 21.534], [0.486, 5.805, 21.537], [4.051, 9.493, 17.896], [0.484, 3.28, 21.727], [3.982, 7.065, 23.121], [5.73, 0.525, 23.486], [2.232, 9.65, 22.011], [7.27, 4.68, 17.523], [0.483, 8.529, 21.718], [2.236, 5.772, 23.491], [5.734, 4.405, 22.015], [0.246, 3.858, 13.966], [3.874, 0.519, 19.269], [8.395, 5.527, 14.866], [5.732, 9.653, 22.017], [9.236, 4.403, 22.019], [7.875, 6.366, 16.584], [6.045, 7.336, 16.561], [7.893, 7.275, 18.577], [2.674, 3.375, 17.842], [5.769, 10.228, 19.785], [2.231, 2.962, 23.548], [6.121, 2.529, 15.268], [3.983, 3.288, 21.73], [9.154, 4.67, 19.848], [2.334, 4.724, 19.746], [4.211, 5.717, 19.426], [5.33, 6.405, 12.94], [9.232, 0.522, 23.485], [3.984, 8.536, 21.732], [0.482, 0.556, 21.533], [2.439, 3.968, 15.989], [9.218, 2.588, 16.188], [7.482, 5.815, 21.537], [9.449, 1.818, 19.231], [9.375, 8.547, 18.224], [9.233, 2.964, 23.545], [5.731, 5.774, 23.489], [4.234, 1.935, 17.916], [7.483, 1.819, 23.114], [0.401, 5.448, 19.177], [7.482, 8.536, 21.73], [2.231, 0.52, 23.483], [3.982, 1.815, 23.116], [8.951, 3.462, 17.98], [2.219, 9.775, 19.821], [5.515, 7.251, 19.517], [1.982, 7.954, 15.985], [2.178, 5.824, 13.442], [9.624, 0.08, 15.497], [6.018, 8.858, 12.435], [7.361, 2.66, 10.953], [9.703, 5.529, 17.389], [7.175, 2.267, 18.357], [0.616, 3.695, 18.181], [4.328, 2.081, 12.753], [0.411, 10.023, 17.723], [5.789, 3.116, 17.233], [3.856, 6.176, 15.758], [2.208, 3.834, 14.073], [0.328, 6.407, 15.118], [7.279, 5.696, 19.584], [3.14, 6.864, 18.146]]}, "structure_after_r2SCAN": {"cell_angstrom": [10.5, 10.5, 29.0], "elements": "O O O O O O Si O O O O Si O Si O O O O O O Si Si O O O Si O O Si Si O O Si O O O Si Si O O O Si O Si O Si O O O O O Si Si Si O O Si Si O Si O Si O Si O O O Si O O O Si O Hf Hf O O Hf O Hf Hf O O Hf O O Hf O O O O O Hf Hf Hf O O O O O O Hf O Hf O O O Hf O Hf O Hf Hf Hf O O Hf O O O O O O Hf O O O O O O O O Hf O O O Hf Hf O O Hf Hf O O O O Sr O Sr O O O Mg O Mg Sr Mg Sr Mg O", "tags": "0111001010010010101010111001010000101100101101000110011100100100110111011222112211222222211111112221222212221112211111212111122211211221212221111111111111111111", "positions_angstrom": [[5.513, 0.102, 5.764], [9.628, 0.728, 10.097], [10.517, 6.477, 12.356], [6.276, 7.042, 10.475], [1.048, 9.253, 6.528], [4.401, 6.578, 8.653], [4.317, 3.566, 9.918], [0.268, 1.223, 5.723], [4.794, 2.345, 10.821], [9.171, 1.807, 7.709], [7.974, 6.078, 5.595], [7.149, 1.461, 14.16], [6.774, 4.021, 6.573], [9.333, 6.546, 8.337], [8.228, 10.231, 12.02], [2.059, 8.61, 8.842], [9.999, 8.718, 11.018], [5.366, 3.629, 8.655], [9.336, 6.488, 9.943], [2.837, 3.448, 9.215], [5.128, 7.675, 9.559], [8.251, 4.642, 6.374], [4.364, 4.903, 10.864], [8.26, 2.186, 13.118], [6.071, 0.932, 12.841], [6.03, 10.327, 8.778], [4.247, 4.987, 6.61], [6.405, 0.125, 10.33], [10.263, 1.562, 8.862], [2.527, 8.647, 10.396], [8.074, 7.434, 7.782], [4.642, 2.486, 6.356], [9.298, 1.867, 6.089], [9.106, 3.44, 5.652], [0.241, 0.334, 12.522], [2.879, 0.58, 6.263], [6.632, 10.209, 11.929], [1.553, 6.013, 11.932], [4.71, 0.629, 8.238], [7.489, 8.835, 5.668], [7.667, 0.104, 14.744], [4.408, 0.924, 6.648], [2.014, 7.316, 11.099], [1.776, 0.82, 12.06], [7.22, 0.104, 7.725], [5.25, 4.785, 12.276], [5.75, 8.758, 8.541], [9.016, 5.047, 7.763], [2.831, 7.26, 6.707], [1.618, 2.098, 11.09], [2.184, 10.045, 11.121], [1.318, 0.357, 6.644], [1.547, 7.996, 7.434], [1.508, 3.394, 10.151], [4.384, 3.872, 13.292], [1.346, 4.792, 10.887], [7.268, 7.373, 6.349], [4.265, 6.544, 7.031], [8.089, 7.232, 12.239], [5.257, 3.793, 7.042], [1.049, 0.831, 8.181], [6.485, 7.286, 12.069], [5.643, 7.14, 6.388], [7.098, 10.354, 6.113], [2.736, 1.297, 13.228], [4.133, 8.548, 10.464], [0.276, 7.023, 7.717], [9.693, 10.247, 11.413], [6.735, 4.346, 11.935], [0.14, 3.068, 9.328], [8.124, 0.929, 5.451], [9.457, 7.214, 11.392], [2.58, 1.631, 18.865], [0.935, 1.665, 22.757], [0.936, 6.92, 22.755], [6.188, 2.818, 23.179], [0.963, 7.332, 18.431], [9.261, 3.537, 14.213], [9.689, 8.07, 23.18], [9.686, 9.505, 21.651], [0.995, 0.501, 19.088], [8.1, 9.72, 17.55], [2.68, 8.068, 23.181], [7.935, 6.921, 22.76], [7.935, 0.416, 21.171], [4.435, 0.416, 21.168], [2.686, 4.254, 21.658], [6.186, 8.069, 23.188], [9.686, 5.627, 23.129], [6.171, 4.405, 19.624], [9.75, 9.675, 19.563], [4.739, 4.461, 17.383], [6.389, 8.461, 17.801], [2.608, 8.391, 17.471], [8.098, 0.572, 19.041], [9.596, 7.925, 15.957], [7.939, 3.142, 21.364], [4.435, 5.667, 21.173], [0.938, 5.659, 21.176], [4.497, 9.388, 17.53], [0.937, 3.133, 21.366], [4.435, 6.918, 22.76], [6.182, 0.378, 23.125], [2.684, 9.503, 21.65], [7.694, 4.59, 17.257], [0.935, 8.383, 21.357], [2.688, 5.626, 23.13], [6.187, 4.258, 21.654], [0.5, 3.676, 13.536], [4.322, 0.395, 18.916], [8.76, 5.407, 14.563], [6.185, 9.506, 21.656], [9.689, 4.256, 21.657], [8.254, 6.256, 16.271], [6.455, 7.236, 16.215], [8.302, 7.175, 18.246], [3.076, 3.27, 17.557], [6.222, 10.085, 19.409], [2.683, 2.815, 23.186], [6.493, 2.584, 15.061], [4.436, 3.141, 21.369], [9.588, 4.536, 19.512], [2.784, 4.577, 19.39], [4.653, 5.609, 19.078], [5.476, 6.332, 12.912], [9.684, 0.375, 23.124], [4.436, 8.389, 21.371], [0.935, 0.409, 21.172], [2.681, 3.947, 15.752], [9.597, 2.49, 15.842], [7.934, 5.668, 21.176], [9.899, 1.658, 18.842], [9.819, 8.401, 17.9], [9.686, 2.817, 23.184], [6.184, 5.627, 23.128], [4.669, 1.843, 17.609], [7.936, 1.672, 22.753], [0.835, 5.32, 18.865], [7.935, 8.39, 21.369], [2.684, 0.373, 23.122], [4.434, 1.668, 22.754], [9.383, 3.339, 17.664], [2.669, 9.64, 19.454], [5.937, 7.145, 19.151], [2.417, 7.872, 15.647], [2.381, 5.694, 13.237], [9.866, -0.058, 15.296], [6.034, 8.817, 12.4], [7.42, 2.621, 10.748], [10.119, 5.398, 17.088], [7.612, 2.154, 18.058], [1.014, 3.552, 17.898], [4.466, 2.013, 12.722], [0.843, 9.87, 17.376], [6.208, 3.079, 17.03], [4.252, 6.036, 15.435], [2.41, 3.7, 13.872], [0.741, 6.258, 15.024], [7.713, 5.557, 19.229], [3.529, 6.738, 17.823]]}, "run_times": ["melt and quench of 2 cells with the learned potential PET-MAD, 64 runs (160 atoms): 1,977 to 6,755 s each on 4 vCPUs (AMD EPYC, Intel Xeon).", "r²SCAN relaxation, 128 runs (160 atoms): 87 to 1,146 s each on 16 vCPUs (AMD EPYC, Intel Xeon).", "HSE06 single point, 4 runs (160 atoms): 406 to 487 s each on 16 vCPUs (AMD EPYC)."]}